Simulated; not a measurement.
{"formula": "Lu(OH)2Cl", "space_group": "Pnma", "property": "electric field gradients and quadrupole couplings", "method": {"name": "r²SCAN+rVV10", "program": "dft", "known_error": "In our tests on 74 crystals, 83 quadrupole couplings of various elements lay typically 10% from the measured ones, and within 25% four times in five, though small ones can be far off."}, "notes": ["The gradients are for atoms at rest. Vzz is the tensor's principal value of largest size. A coupling is the size of eQVzz/h, for the isotope's tabulated quadrupole moment Q (Stone, IAEA, INDC(NDS)-0833, 2021). A site's number counts its element's sites in the structure's order.", "Spin–orbit coupling is left out, which can move the gradients at and beside Lu. In our tests it moved some heavy elements' by next to nothing, and Bi's in Bi₂Se₃ by over half.", "Our tests had no ²H. Where water or a CH₃, NH₃ or NH₄ group turns, a measured coupling is an average, and can be far smaller.", "The remaining notes are on the crystal's structure and ground state.", "The gap in r²SCAN+rVV10 is typically 20 to 30% too narrow, by our tests."], "structure": {"cell": {"a": 12.556, "b": 3.493, "c": 6.138}, "sites": [["Lu", "4c", 0.0537, 0.25, 0.2498], ["O", "4c", 0.0468, 0.25, 0.6306], ["O", "4c", 0.4197, 0.25, 0.5002], ["H", "4c", 0.1181, 0.25, 0.6919], ["H", "4c", 0.3465, 0.25, 0.4508], ["Cl", "4c", 0.2875, 0.25, 0.8877]], "relaxed_in": "r²SCAN+rVV10", "starting_structure": "a measured one from the Crystallography Open Database"}, "values": {"sites": {"Lu": {"Vzz_1e21_V_per_m2": 16.0, "asymmetry": 0.04, "isotope": "175Lu", "quadrupole_coupling_size_MHz": 1347, "highest_NQR_line_MHz": 289}, "O1": {"Vzz_1e21_V_per_m2": 11.4, "asymmetry": 0.02, "isotope": "17O", "quadrupole_coupling_size_MHz": 7.05, "highest_NQR_line_MHz": 2.11}, "O2": {"Vzz_1e21_V_per_m2": 11.2, "asymmetry": 0.0, "isotope": "17O", "quadrupole_coupling_size_MHz": 6.9, "highest_NQR_line_MHz": 2.07}, "H1": {"Vzz_1e21_V_per_m2": 4.07, "asymmetry": 0.0, "isotope": "2H", "quadrupole_coupling_size_MHz": 0.281, "highest_NQR_line_MHz": 0.211}, "H2": {"Vzz_1e21_V_per_m2": 4.1, "asymmetry": 0.01, "isotope": "2H", "quadrupole_coupling_size_MHz": 0.284, "highest_NQR_line_MHz": 0.213}, "Cl": {"Vzz_1e21_V_per_m2": -5.46, "asymmetry": 0.52, "Vzz_axis": "at 48° to the line to its nearest atom, an H", "isotope": "35Cl", "quadrupole_coupling_size_MHz": 10.8, "highest_NQR_line_MHz": 5.63}}}, "ground_state": {"method": "r²SCAN+rVV10", "program": "dft", "energy_above_hull_meV_per_atom": 0, "magnetic_order": "none"}, "notes_on_the_results": {"notes": ["By Löwdin's projections, Cl's p orbital along the axis of Vzz holds 1.90 electrons, and the two across it 1.81 each on average. These counts move charge from anions to cations, so they compare only between sites with like neighbours, and to about 0.03 electron. In our tests an imbalance of under 0.2 electron followed the gradient poorly."]}, "run_times": {"this_property": ["r²SCAN+rVV10 single point with electric field gradients (24 atoms, 162 k-points): 10 s on 16 vCPUs (AMD EPYC).", "r²SCAN+rVV10 single point (24 atoms, 162 k-points): 13 s on 16 vCPUs (AMD EPYC).", "Together these used 6.1 vCPU-minutes."]}}